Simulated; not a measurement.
{"property": "core-level binding energies and their shifts (XPS)", "surface": "Ir(111), with a quarter layer of O in fcc hollows (2×2)", "species": "C6H6 (benzene), adsorbed whole. 5 of its C are each bonded to 1 Ir of the surface; 1 of its C is bonded to 1 O of the surface. Within the slab 2 Ir–O bonds opened.", "structure_from": "r²SCAN+rVV10 in our DFT code relaxed it, after a search with a learned potential. It's the lowest structure found in which the adsorbate stays whole, and its reactions, which may lead lower, weren't searched for. In that functional it lies at -1.77 eV from the clean slab and the free adsorbate.", "series": ["Core levels after adsorption of substituted benzenes on Ir(111), with a quarter layer of O in fcc hollows (2×2), changing the substituent", "Core levels after adsorption of aromatic rings on Ir(111), with a quarter layer of O in fcc hollows (2×2), changing the ring", "Core levels after adsorption of C6H6 on metals with adsorbed O, changing the metal, with its usual cover of O"], "slab": "The slab was cut from the bulk crystal, with 4 atomic layers. The lowest 2 are held at the bulk's places. Here its cell has 64 Ir, 4 O, 6 C and 6 H in all, on 1.02 nm², which makes 0.98 of the added species per nm².", "definition": "A binding energy is the energy that takes one electron out of that atom's core shell, with the other electrons relaxed and the nuclei held, as in the main line of an X-ray photoelectron spectrum (XPS). It counts from the Fermi level. For a shift from a gas, the clean face's work function is added. A shift is this line less the other, so that a positive one is a higher binding energy. Its initial-state part is the change in the depth of the shell's Kohn–Sham level without a hole, and its final-state part is the rest, which is negative where the hole is better screened. Satellites, multiplets and vibrations are left out.", "method": "Plane-wave PAW DFT in VASP 6.6.1, in r²SCAN, RPBE and PBEsol, all on that one structure, with a cutoff of 450 eV, real-space projectors, Gaussian smearing of 0.15 eV, a shifted 3×3 mesh, and the Coulomb kernel cut off across the vacuum. The PAW files are Ir, O, C and H. Each energy is the difference of two self-consistent total energies, with and without the hole (ΔSCF). The hole is spherical and has no spin, and the rest of the core is frozen. The runs have no spin. The electron goes to the Fermi level. Our own classical correction, for a charge and its mirror image with the calculated dipole, takes out the repulsion of the hole's periodic images. Charges are Bader's, from critic2, and count the hole's own. They're only a rough guide to a shift, since a hole makes its atom's basin swell, and the border between two atoms of one element moves easily. So a species' gain of Bader electrons overstates what the hole draws from the slab, most of all where its atom is bonded to the surface. A bond here is a distance within about 0.4 Å of the sum of two covalent radii.", "scale": "The calculation gives only differences, so each functional is made to match one measured line of each element, which no shift depends on: C 1s at 290.84 eV in CH4 gas (as given by Wang and Chong, 2025); Ir 4f7/2 at 60.8 eV from the Fermi level in iridium (as given by the X-Ray Data Booklet); O 1s at 539.9 eV in H2O gas (as given by Ozaki et al., 2016).", "known_errors": "Our lab check was on faces of metals, clean and with atoms or small molecules. r²SCAN missed 19 measured shifts of the substrate's own top atoms by 0.07 eV on average, or 20% of their mean size (RPBE by 0.06 eV and PBEsol by 0.06 eV), and by 0.1 at most, and had the right sign in 15 of the 15 of 0.2 eV or more. It missed 34 binding energies by 0.20 eV on average, or 0.05% (RPBE by 0.26 eV and PBEsol by 0.27 eV), and by 0.7 at most. In a change of those from one species or surface to another it missed by 0.29 eV, or 23% of the changes' mean size. That met our own marks. It had no case like this one, with such a species on this sort of substrate, so these values' errors may be larger. On the molecules by which we chose the PAW files, r²SCAN's shifts differed on average from those of all-electron PySCF, whose whole core relaxes, by 0.05 eV for C (1%; 10 molecules; 0.03 eV in the final-state part alone) and 0.03 eV for O (2%; 8 molecules; 0.05 eV in the final-state part alone). No all-electron calculation has tested the frozen core of Ir. In tests on Al, Cu or Ru, a line moved by 0.02 eV on average and 0.07 at most with the holes twice as far apart, at the same coverage (6 holes, in PBEsol); by 0.01 eV on average and 0.02 at most with a finer k-mesh (6 holes, in PBEsol); by 0.04 eV on average and 0.14 at most with a cutoff of 600 eV and exact projectors (6 holes, in r²SCAN). At the top of a tall species the holes' distance moved one by 0.11 eV. No thicker slab of a metal was tested. No shift of a surface species from a free molecule was checked against measurements, and such a one also has the error of the face's vacuum level. The lines are for this coverage, and include the field of the species in the other cells. In three PBEsol tests outside metals, a quarter of the coverage moved a line by 0.14 to 0.37 eV, or 14 to 27% of the species' change to the vacuum level. A line also depends on its structure: bonds 0.02 Å shorter moved one molecule's Hf 4f by 0.22 eV.", "substrate": {"about": "Its own lines are of a hole in a supercell of 64 atoms of the bulk crystal, at the slab's calculated lattice. The scales' crystals have lattices of their own, so even a pure metal's line can differ a little from the one that sets its scale.", "binding_energy_eV": {"Ir 4f7/2": {"r²SCAN": 60.81, "RPBE": 60.81, "PBEsol": 60.81}}, "clean_face's_work_function_eV": {"r²SCAN": 5.71, "RPBE": 5.47, "PBEsol": 5.73}, "work_function_with_the_species_in_r²SCAN_eV": 4.72}, "lines": [{"line": "C 1s", "atom": "C1", "which_is": "C in C6H6, bonded to H and 2 C, and to Ir of the surface", "atoms_like_it_with_itself": 3, "bond_lengths_ang": {"H": [1.09], "C": [1.42, 1.51], "surface Ir": [2.17]}, "height_over_the_clean_face's_outermost_heavy_atom_ang": 1.0, "binding_energy_eV": {"r²SCAN": 283.85, "RPBE": 283.91, "PBEsol": 284.01}, "shifts": [{"from": "free C6H6's C bonded to H and 2 C", "eV": {"r²SCAN": -0.76, "RPBE": -0.85, "PBEsol": -0.66}, "initial-state_part_in_r²SCAN_eV": 2.07, "final-state_part_in_r²SCAN_eV": -2.83}], "in_r²SCAN": {"bader_charge_without_and_with_the_hole_e": [-0.08, -1.15], "species'_gain_of_bader_electrons_with_the_hole": 0.85, "range_of_the_like_atoms'_initial-state_shifts_from_this_one_eV": [0.0, 0.05], "correction_for_the_hole's_images_already_included_eV": -0.01}}, {"line": "C 1s", "atom": "C2", "which_is": "C in C6H6, bonded to H and 2 C, and to Ir of the surface", "atoms_like_it_with_itself": 2, "bond_lengths_ang": {"H": [1.09], "C": [1.42, 1.47], "surface Ir": [2.3]}, "height_over_the_clean_face's_outermost_heavy_atom_ang": 0.9, "binding_energy_eV": {"r²SCAN": 284.28, "RPBE": 284.3, "PBEsol": 284.4}, "shifts": [{"from": "free C6H6's C bonded to H and 2 C", "eV": {"r²SCAN": -0.33, "RPBE": -0.46, "PBEsol": -0.27}, "initial-state_part_in_r²SCAN_eV": 2.63, "final-state_part_in_r²SCAN_eV": -2.96}], "in_r²SCAN": {"bader_charge_without_and_with_the_hole_e": [-0.14, -1.17], "species'_gain_of_bader_electrons_with_the_hole": 0.86, "correction_for_the_hole's_images_already_included_eV": -0.01}}, {"line": "C 1s", "atom": "C3", "which_is": "C in C6H6, bonded to H and 2 C, and to O of the surface", "atoms_like_it_with_itself": 1, "bond_lengths_ang": {"H": [1.11], "C": [1.51, 1.51], "surface O": [1.4]}, "height_over_the_clean_face's_outermost_heavy_atom_ang": 1.4, "binding_energy_eV": {"r²SCAN": 285.38, "RPBE": 285.42, "PBEsol": 285.47}, "shifts": [{"from": "free C6H6's C bonded to H and 2 C", "eV": {"r²SCAN": 0.78, "RPBE": 0.66, "PBEsol": 0.8}, "initial-state_part_in_r²SCAN_eV": 2.91, "final-state_part_in_r²SCAN_eV": -2.13}], "in_r²SCAN": {"bader_charge_without_and_with_the_hole_e": [0.63, -0.53], "species'_gain_of_bader_electrons_with_the_hole": 1.13, "correction_for_the_hole's_images_already_included_eV": -0.03}}, {"line": "Ir 4f7/2", "atom": "Ir4", "which_is": "surface Ir bonded to 9 Ir, and to 2 C of the species", "atoms_like_it_with_itself": 2, "bond_lengths_ang": {"Ir": "2.67 to 2.80", "species C": [2.17, 2.3]}, "height_over_the_clean_face's_outermost_heavy_atom_ang": -1.1, "binding_energy_eV": {"r²SCAN": 60.7, "RPBE": 60.71, "PBEsol": 60.7}, "shifts": [{"from": "the substrate's own line", "eV": {"r²SCAN": -0.11, "RPBE": -0.1, "PBEsol": -0.1}, "initial-state_part_in_r²SCAN_eV": -0.27, "final-state_part_in_r²SCAN_eV": 0.16}], "in_r²SCAN": {"bader_charge_without_and_with_the_hole_e": [0.07, -0.09], "correction_for_the_hole's_images_already_included_eV": 0.0}}, {"line": "O 1s", "atom": "O5", "which_is": "surface O bonded to Ir, and to C of the species", "atoms_like_it_with_itself": 1, "bond_lengths_ang": {"Ir": [1.99], "species C": [1.4]}, "height_over_the_clean_face's_outermost_heavy_atom_ang": 0.8, "binding_energy_eV": {"r²SCAN": 529.6, "RPBE": 529.71, "PBEsol": 529.88}, "in_r²SCAN": {"bader_charge_without_and_with_the_hole_e": [-0.99, -0.67], "correction_for_the_hole's_images_already_included_eV": -0.01}}, {"line": "Ir 4f7/2", "atom": "Ir6", "which_is": "surface Ir bonded to 9 Ir, and to C of the species", "atoms_like_it_with_itself": 1, "bond_lengths_ang": {"Ir": "2.68 to 2.76", "species C": [2.14]}, "height_over_the_clean_face's_outermost_heavy_atom_ang": -1.2, "binding_energy_eV": {"r²SCAN": 60.37, "RPBE": 60.38, "PBEsol": 60.39}, "shifts": [{"from": "the substrate's own line", "eV": {"r²SCAN": -0.44, "RPBE": -0.43, "PBEsol": -0.42}, "initial-state_part_in_r²SCAN_eV": -0.56, "final-state_part_in_r²SCAN_eV": 0.12}], "in_r²SCAN": {"bader_charge_without_and_with_the_hole_e": [0.07, -0.1], "correction_for_the_hole's_images_already_included_eV": 0.0}}], "agreement_of_the_functionals": {"shifts_whose_sign_they_agree_on": 5, "shifts_whose_sign_they_disagree_on": 0, "their_mean_span": "0.11 eV, or 23% of the shifts' mean size"}, "clean_face's_top_atoms'_binding_energies_in_r²SCAN_eV": ["O bonded to 3 Ir, 0.0 Å deep: 530.22", "Ir bonded to O and 9 Ir, 1.2 Å deep: 60.71", "Ir bonded to 9 Ir, 1.3 Å deep: 60.08", "Ir bonded to 12 Ir, 3.4 Å deep: 60.88"], "structure": {"about": "In Å, with z along the outward normal. The atoms with lines are numbered, and the rest of the species and the slab's nearest atoms follow.", "cell_ang": [[10.844, 0.0, 0.0], [-5.422, 9.391, 0.0], [0.0, 0.0, 21.0]], "atoms": ["C1 0.00 0.00 0.00", "C2 1.22 -0.72 -0.08", "C3 -1.30 -0.70 0.35", "Ir4 0.40 -0.06 -2.13", "O5 -2.39 -0.07 -0.24", "Ir6 1.72 -2.44 -2.22", "C -0.02 -2.87 -0.08", "C 1.28 -2.18 -0.15", "C -1.25 -2.17 0.00", "H 0.00 -3.92 0.16", "H 2.09 -2.65 0.41", "H 2.14 -0.21 0.16", "H 0.05 1.03 0.35", "H -1.45 -0.61 1.44", "H -2.12 -2.73 0.35", "Ir -2.34 -0.09 -2.24", "Ir -1.00 -2.49 -2.13", "Ir 0.35 -4.84 -2.26", "Ir 3.11 -0.06 -2.26", "Ir 1.76 2.24 -2.24", "O 1.76 -5.58 -0.95", "O 4.46 -0.91 -0.95", "Ir 0.38 -1.67 -4.41", "Ir -0.97 2.25 -2.29", "Ir 1.74 -4.00 -4.45", "Ir 3.07 -1.68 -4.45", "Ir 3.14 -4.77 -2.21", "Ir 4.45 -2.50 -2.21", "Ir -0.97 0.66 -4.40", "Ir 1.74 0.68 -4.43", "Ir -3.69 -2.46 -2.29", "Ir -3.70 2.22 -2.24", "Ir -5.03 -0.08 -2.24", "Ir -2.31 -4.81 -2.24", "O 1.72 3.82 -0.95"]}, "run_times": ["the ground state of a slab in VASP, in PBEsol and then RPBE and then r²SCAN (80 atoms): 2,515 s on 16 vCPUs (AMD EPYC).", "a core hole of a slab in VASP, in PBEsol and then RPBE and then r²SCAN, 6 runs (80 atoms): 1,847 to 2,761 s each on 16 vCPUs (AMD EPYC)."]}